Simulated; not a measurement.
{"formula": "HfNi5", "space_group": "F-43m", "property": "surface energy and work function", "of": {"face": "(1 1 1)", "terminations": ["Ni, with Ni at 0.46 Å and Hf at 0.96 Å beneath it as cut", "3 Ni, with Hf at 1.44 Å beneath it as cut"]}, "method": {"name": "r²SCAN on a slab", "program": "dft", "known_error": "In our r²SCAN tests on four faces of Fe and Ni, work functions were 0.25 to 1.0 eV too low, and Fe's mean surface energy matched measurement; other magnets' are untested."}, "notes": ["The slab was started in the crystal's magnetic order, and no other was tried at the face.", "The surface stress is rough: in our test on one face of a metal, it went from 0.8 to 1.9 N/m with the mesh and the thickness.", "The moments are sizes, for each element's outermost atoms, however deep those lie. Each is within a sphere whose radius is about 0.4 of its atom's shortest bond, so a change in that bond at the face changes the value by that alone.", "The cut breaks 47.4 Ni–Ni (2.32 to 2.74 Å) and 21.1 Hf–Ni (2.75 to 2.87 Å) bonds per nm², for the two new faces together.", "The slab's two sides differ, so its energy and stress are their means, and any pair of numbers is in the order of the terminations.", "The slab is bare and stoichiometric. A learned potential (PET-OMat) chose its cut and starting positions, from which r²SCAN relaxed it, with its middle held. A reconstruction may have been missed, and no other thickness was tried.", "The values leave out spin–orbit coupling.", "The remaining notes are on the crystal's structure and ground state.", "r²SCAN can give a metal moments that are too large, or that the real one lacks, and can choose the wrong order."], "caution": "The crystal's structure or ground state is in some doubt; see the notes after the results.", "values": {"mean_surface_energy_J_per_m2": 2.36, "work_function_eV": [4.71, 4.84], "mean_tensile_surface_stress_averaged_over_directions_N_per_m": 1.2, "outer_atoms_move_out_from_slab_middle_A": [{"Ni": -0.32}, {"Ni": -0.05}], "moment_within_spheres_of_topmost_atoms_μB": [{"Ni": 0.67}, {"Ni": 0.42}], "their_moment_within_spheres_in_the_crystal_μB": [{"Ni": 0.64}, {"Ni": 0.3}]}, "structure": {"cell": {"a": 6.618}, "sites": [["Hf", "4a", 0, 0, 0], ["Ni", "4c", 0.25, 0.25, 0.25], ["Ni", "16e", 0.6237, 0.6237, 0.6237]], "relaxed_in": "r²SCAN", "starting_structure": "a calculated one from the Materials Project", "slab": {"atoms": 18, "thickness_A": 11.5, "surface_cell": {"a": 4.68, "b": 4.68, "gamma": 120.0}}}, "ground_state": {"method": "r²SCAN", "program": "dft", "energy_above_hull_meV_per_atom": 19, "magnetic_order": "ferromagnetic"}, "notes_on_the_results": {"notes": ["The remaining notes are on the crystal's structure and ground state.", "Learned potentials relaxed some other structures of this formula and put them higher, and DFT didn't calculate them, so one may still be lower."]}, "run_times": {"this_property": ["The learned potential PET-OMat, first guess at the structure, which DFT may not use (6 atoms): 13 s on 4 vCPUs (AMD EPYC).", "The learned potential PET-OMat, screening and relaxations of candidate slabs, 3 runs (at most 96 atoms): from 43 s (1 face) to 2.8 min (7 faces) on 16 vCPUs (AMD EPYC), summing to 4.3 min.", "r²SCAN relaxation in a fixed cell, 5 runs (spin-polarised, cell with vacuum, 4 steps): from 47 s (18 atoms, 64 k-points) to 5.8 min (60 atoms, 24 k-points) on 16 vCPUs (AMD EPYC), summing to 13 min.", "r²SCAN single point, 7 runs (spin-polarised): from 46 s (18 atoms, 144 k-points, cell with vacuum) to 7.8 min (60 atoms, 54 k-points, cell with vacuum) on 16 vCPUs (AMD EPYC), summing to 20 min.", "r²SCAN single point, 3 runs (6 atoms, spin-polarised): from 2.7 min (2,448 k-points) to 6.4 min (3,024 k-points) on 4 vCPUs (AMD EPYC), summing to 13 min.", "Together these used 11 vCPU-hours.", "These runs were for 5 cuts of its faces together."]}}